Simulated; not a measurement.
{"formula": "Cs3PbF6", "space_group": "P2_1/c", "property": "orbital make-up of the electronic states", "method": {"name": "r²SCAN, with Löwdin's projections of the states", "program": "our DFT code", "known_error": "In our tests on 61 crystals, our DFT code and VASP agreed within 0.05 eV on a centre and 1 point on a share nine times in ten, but another choice of orbitals often changes a share by 10 to 60% of itself, and typically moves a centre by 0.1 eV, or by 0.3 for an early metal's d and 0.7 for a metal's p."}, "notes": ["Our DFT code projects the states on free atoms' orbitals, made orthogonal by Löwdin's method, and our own script averages over energy, so counts and shares are approximate.", "A shell's centre is the mean energy of the middle 80% of its filled states, over all its element's atoms, and its marks are the means around their 10% and 90% points. Its count includes its share of the bonds, so a formally empty shell has one too.", "What a shell has below the lowest energy that is counted, as in the 2s bands of N, O and F, is left out, so its count can be short.", "Energies are from the valence-band top, and states are counted down to −12 eV, or −17 for Cs 5p and Pb 6s. A shell may have gaps between its marks, so its centre is a mean and needn't be a level. Weight in a distant band can pull a mark far out, and the centre too.", "The shares of the highest filled and the lowest empty state are means over any states that are degenerate with them. Those within 0.3 eV can differ, since a flatter band nearby can outweigh that state.", "The rest of the states lies in shells that aren't named, such as most elements' outer s, or in no orbital, as between the atoms. Most metals' empty p shells aren't projected on, so their neighbours' counts and shares take in part of that weight.", "The empty d shell of Cs isn't projected on, so the other atoms' shares take in part of that weight.", "These states are calculated without spin–orbit coupling, which would split Cs 5p and Pb 6p.", "The remaining notes are on the crystal's structure and ground state.", "r²SCAN can choose the wrong magnetic order, or give one to a crystal that really has none."], "caution": "The crystal's structure or ground state is in some doubt; see the notes after the results.", "values": {"filled_shells": {"Cs 5p": {"electrons_per_atom": 5.9, "centre_eV": -7.27, "lower_mark_eV": -7.6, "upper_mark_eV": -6.3}, "Pb 6s": {"electrons_per_atom": 1.4, "centre_eV": -5.81, "lower_mark_eV": -8.1, "upper_mark_eV": 0.0}, "Pb 6p": {"electrons_per_atom": 0.7, "centre_eV": -4.41, "lower_mark_eV": -5.5, "upper_mark_eV": -4.1}, "F 2p": {"electrons_per_atom": 5.7, "centre_eV": -3.39, "lower_mark_eV": -5.0, "upper_mark_eV": -2.9}}, "shares_within_0.3_eV_of_the_valence_band_top_percent": {"F 2p": 53, "Pb 6s": 40, "the rest": 7}, "shares_within_0.3_eV_of_the_conduction_band_bottom_percent": {"F 2p": 52, "Pb 6s": 40, "the rest": 8}, "shares_of_the_highest_filled_state_percent": {"F 2p": 53, "Pb 6s": 42, "the rest": 4}, "shares_of_the_lowest_empty_state_percent": {"F 2p": 51, "Pb 6s": 36, "the rest": 13}}, "structure": {"cell": {"a": 6.926, "b": 7.177, "c": 12.028, "beta": 125.15}, "sites": [["Cs", "2a", 0, 0, 0], ["Cs", "4e", 0.2337, 0.0456, 0.7485], ["Pb", "2d", 0.5, 0, 0.5], ["F", "4e", 0.1965, 0.1774, 0.457], ["F", "4e", 0.2654, 0.7465, 0.4362], ["F", "4e", 0.3839, 0.0484, 0.2849]], "relaxed_in": "r²SCAN", "starting_structure": "a calculated one from the Alexandria database"}, "ground_state": {"method": "r²SCAN", "program": "our DFT code", "energy_above_hull_meV_per_atom": 41, "magnetic_order": "antiferromagnetic", "kind_of_order_is_decided_in_this_method": false}, "notes_on_the_results": {"notes": ["The highest energy at which Cs 5p holds most of the states is −6.71 eV, and the next band begins 2.00 eV above that.", "The remaining notes are on the crystal's structure and ground state.", "The magnetic order is undecided, since the lowest states are too close to rank with confidence.", "The gap depends on the order: in r²SCAN and on the same k-points, another state, with a net moment of 1.0 μB per formula unit, has a gap that is 0.25 eV narrower.", "The ground state's band edges weren't searched for again with spin–orbit coupling, so its gap with that may be too wide.", "Where a spin is spread over several atoms, as here, the gap in r²SCAN was typically about half of HSE06's in our tests.", "By the formula's charges, its Pb has a partly filled s shell, so in the real crystal those ions may split into two valences, and have no moments. In our tests the lowest forms of BaBiO₃, SrBiO₃ and BiO₂ had two Bi sites and no moments."]}, "run_times": {"this_property": ["Our DFT code, r²SCAN single point with density of states (40 atoms, 36 k-points, 200-point k-mesh for the density of states, spin-polarised): 3.4 min on 16 vCPUs (Intel Xeon)."]}}